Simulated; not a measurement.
{"formula": "Zn2CoPoO6", "space_group": "C2/c", "property": "electric field gradients and quadrupole couplings", "method": {"name": "r²SCAN+U (U = 2.3 eV on Co)", "program": "dft", "known_error": "In our tests on 74 crystals, none a known magnet or with a U, 83 quadrupole couplings lay typically 10% from the measured ones, but small ones can be far off, and in four salts with nearly degenerate d orbitals Fe's Mössbauer splittings were mostly 1.6 to 3 times too large."}, "notes": ["The gradients are for atoms at rest. Vzz is the tensor's principal value of largest size. A coupling is the size of eQVzz/h, for the isotope's tabulated quadrupole moment Q (Stone, IAEA, INDC(NDS)-0833, 2021). A site's number counts its element's sites in the structure's order.", "Spin–orbit coupling is left out, which can move the gradients at and beside Po. In our tests it moved some heavy elements' by next to nothing, and Bi's in Bi₂Se₃ by over half.", "We haven't compared a gradient at Po with measurement, so the known error doesn't cover it.", "The gradients are those of the magnetic state, whose order, uneven filling of the orbitals or slight distortion can give a site a gradient or an asymmetry that the structure's symmetry forbids. Where it makes a site's atoms differ, the largest is given. An NQR line leaves out the hyperfine field of that order, which would split it.", "The remaining notes are on the crystal's structure and ground state.", "Nearly all the compounds of Po from which the hull is built are copies of like elements' compounds, so a missing competing phase is likelier than usual.", "The ground state's two gaps alone don't show whether spin–orbit coupling has inverted the bands.", "Without spin–orbit coupling, the gap in r²SCAN+U of a compound of Pb, Bi or Po can be far wider than the real one, as it is in PbTe and Bi₂Te₃.", "r²SCAN+U can choose the wrong magnetic order, or give one to a crystal that really has none."], "caution": "Some of these results are doubtful; see the notes after them.", "structure": {"cell": {"a": 9.838, "b": 9.198, "c": 5.434, "beta": 99.18}, "sites": [["Zn", "8f", 0.1905, 0.0958, 0.3074], ["Co", "4e", 0, 0.4123, 0.25], ["Po", "4e", 0, 0.7657, 0.25], ["O", "8f", 0.1085, 0.2536, 0.102], ["O", "8f", 0.1083, 0.4091, 0.6194], ["O", "8f", 0.1322, 0.0863, 0.6357]], "relaxed_in": "r²SCAN+U (U = 2.3 eV on Co)", "starting_structure": "a guess, made by putting other elements into another crystal's structure, with its cell estimated from like compounds, by learned potentials and a fit to DFT's volumes"}, "values": {"sites": {"Zn": {"Vzz_1e21_V_per_m2": -2.4, "asymmetry": 0.64, "isotope": "67Zn", "quadrupole_coupling_size_MHz": 7.07, "highest_NQR_line_MHz": 1.98}, "Co": {"Vzz_1e21_V_per_m2": 9.6, "asymmetry": 0.84, "Vzz_axis": "along a", "isotope": "59Co", "quadrupole_coupling_size_MHz": 97.5, "highest_NQR_line_MHz": 19.3}, "Po": {"Vzz_1e21_V_per_m2": -12.7, "asymmetry": 0.08}, "O1": {"Vzz_1e21_V_per_m2": 12.7, "asymmetry": 0.67, "isotope": "17O", "quadrupole_coupling_size_MHz": 7.86, "highest_NQR_line_MHz": 2.19}, "O2": {"Vzz_1e21_V_per_m2": 7.92, "asymmetry": 0.61, "isotope": "17O", "quadrupole_coupling_size_MHz": 4.9, "highest_NQR_line_MHz": 1.38}, "O3": {"Vzz_1e21_V_per_m2": 11.9, "asymmetry": 0.85, "isotope": "17O", "quadrupole_coupling_size_MHz": 7.35, "highest_NQR_line_MHz": 1.99}}}, "ground_state": {"method": "r²SCAN+U", "program": "dft", "energy_above_hull_meV_per_atom": 79, "magnetic_order": "ferromagnetic", "kind_of_order_is_decided_in_this_method": false}, "notes_on_the_results": {"notes": ["By Löwdin's projections, Co's d orbitals hold 7.20 electrons, and dxy + dx²−y² − (dxz + dyz)/2 − dz² is +0.28, with z along the axis of Vzz. These counts move charge from anions to cations, so they compare only between sites with like neighbours, and to about 0.03 electron. A positive imbalance makes Vzz more positive, but uneven p orbitals, which aren't counted, often outweigh it.", "Where the asymmetry is near 1, Vzz's sign and axis say little.", "The remaining notes are on the crystal's structure and ground state.", "The magnetic order is undecided, since the lowest states are too close to rank with confidence.", "The electrons with a U may settle in several states, and this is the lowest that a search found in this cell."]}, "run_times": {"this_property": ["r²SCAN+U single point with electric field gradients, 2 runs (20 atoms, spin-polarised): 2.0 min (405 k-points) and 3.0 min (864 k-points) on 16 vCPUs (Intel Xeon).", "r²SCAN+U single point (20 atoms, 405 k-points, spin-polarised): 3.0 min on 16 vCPUs (Intel Xeon).", "Together these used 2.1 vCPU-hours."]}}